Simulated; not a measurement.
{"subject": "A step of wet etching: the Al–N bond of Al(OH)₂(H₂O)–NHAl(OH)₂(H₂O), attacked in water by oxalic acid, with 3 further water molecules", "context": "The cluster is a free molecule that stands for one site of AlN, with no lattice to hold it. A metal starts with at most four neighbours here, fewer than it has in many solids, and so may react far more easily than its film. Its levels include its uptake of water, which is taken to be fast, so they aren't like for like with a nonmetal's. It can take up only the case's own few waters, which it shares with any second metal, so it may still have too few. The etchant is met in oxalic acid. Clusters and etchants are crossed systematically, so this needn't be a workable etch, and one step's rate isn't a film's etch rate.", "cluster_smiles": "[OH][Al]([OH])(<-[OH2])[NH:2][Al:1]([OH])([OH])<-[OH2]", "etchant_smiles": "[OH:3]C(=O)C(O)=O", "numbered_atoms": "1 is the centre, 2 leaves it, and 3 or an atom like it attacks. Protons on N, O, S and halogens are free to move, so the names are of the starting forms.", "total_charge": 0, "method": {"search": "A learned potential (OrbMol-v2), with a correction for the solvent that we fitted to DFT, searched at random for the complexes, intermediates and saddles, with protons passing directly or by way of the other molecules. It kept only paths on which the named etchant breaks the named bond, though a water may bind the centre too, and which leave the cluster's other bonds whole. So an attack by another of the molecules, on another bond or on a capping group may be faster. It also left out structures with a further bridge to a metal, which can be much lower. Most of that search ran on a quicker network that we taught to copy the potential, which then refined the lowest. A second search tried more of the waters on each metal, and other ways of sharing them and their protons, at the minima and saddles of the likelier paths, and a third did so again at those that then seemed to decide the barrier. DFT converged those that seemed clearly lower, and ωB97M-V chose among them. B3LYP-D4 binds each of a metal's ligands about 10 kJ/mol more weakly than ωB97M-V. That, and its liking for H₃O⁺, were then allowed for in choosing those forms, the paths and the side wells. All structures are closed shells, so no path by way of radicals, or of the solid's own electrons and holes, was searched.", "structures_and_vibrations": "B3LYP-D4 in PySCF, in a C-PCM continuum of water with SMD's radii (but at least 2 Å for metals), then converged the lowest candidates, followed each saddle downhill to both its ends by relaxations in short steps, and gave the vibrations, by differences of its forces. Its basis is def2-SVP on H to F, and def2-TZVP on heavier atoms without the main groups' f functions, with diffuse functions on N, chalcogens and halogens. Every structure, vibration and energy here is from DFT or beyond. ", "energies": "Final energies are single points by PySCF, in the def2-TZVPD basis with density fitting, in SMD's continuum of water at 25 °C, with SMD18's radii for Br and I and at least 2 Å for each metal. Elements past Kr have def2's scalar-relativistic core potentials, and there is no other relativity, no spin–orbit coupling and no counterpoise correction. The second continuum is C-PCM, with 1.2 times the van der Waals radii (1.32 Å for H, and at least 2.4 Å for metals) and no surface tensions. The values in a vacuum are on the same structures. There most ions with two or more negative charges don't bind their last electrons, which only the basis holds in. CCSD(T) is a composite estimate of its basis limit in a vacuum, with ωB97M-V's solvation energy added: Hartree–Fock in quadruple zeta, MP2's correlation extrapolated from triple and quadruple zeta (both by PySCF), and Psi4's DLPNO-CCSD(T) less its local MP2 in triple zeta, with its normal cut-offs, but for a tight one on pairs and looser ones on triples. The bases are jun-cc-pV(n+d)Z for H, B to F and Al to Cl, cc-pwCVnZ for the d block, and aug-cc-pwCVnZ less its highest diffuse shell for the heavier p block, with core potentials from Cu on. The d block's outer cores and the heavier p block's d shells are correlated, and other cores are frozen. On 14 small reactions of ours, the local approximation was 0.014 eV (0.6% of their mean size) from canonical CCSD(T) on average, and at most 0.04 eV (3%), and bound every complex a little too weakly.", "charges_and_bond_orders": "Charges, Wiberg's bond orders (both in intrinsic atomic orbitals) and frontier levels are ωB97M-V's in SMD. Atoms are numbered by their lines in that point's own structure, and angles are in degrees.", "free_energies": "A free energy adds to each method's energy the zero-point and thermal terms of a rigid rotor and harmonic oscillator, with Grimme's free-rotor entropy for soft modes, at 1 mol/L. Each state is the lowest arrangement that was found for it, with no symmetry number or entropy of conformers, so values are for one bond. Changes of conformer and of hydrogen bonds, the moves of protons away from an intermediate's centre or within the reactants' and products' complexes, and a metal's uptake of water are all taken to be fast.", "barriers_and_rates": "The barrier is the largest rise in free energy along the path, from the separate reactants, their complex, or any intermediate that is reached before that rise's top. B3LYP-D4, with estimated thermal terms, judges which minima off the path are so reached. But where such a minimum seemed deep enough to raise the barrier, and its way in lay within about 30 kJ/mol of that top, ωB97M-V at 25 °C settles it for all methods. Every method's barrier is along the path that is lowest by ωB97M-V, which needn't be its own lowest. Rates are Eyring's, with no tunnelling or recrossing. The continuum is that of pure water at 25 °C at every temperature, which is a rough stand-in for a hot or concentrated bath, and its own entropy is counted in the energy. Bringing molecules together costs a gas's entropy here, so a barrier from the separate reactants probably grows too fast with temperature, by roughly 15 kJ/mol in 100 K, and these rates give no reliable activation energy."}, "known_errors": "These calculations missed their check against measurements, in every method. On 31 measured rates of molecules in water, ωB97M-V's barriers are 13 kJ/mol (17%) off on average, which is over a hundredfold in rate. It orders 49 of 53 clearly different pairs of molecules' rates rightly, but its differences are about as far off as the measured ones are large. Against 19 etch rates of Si, Ge and their compounds, each taken as one site's barrier, it's 27 kJ/mol (30%) off, and orders only 16 of 21 clear pairs rightly, so it doesn't predict selectivities. Its 22 activation energies are 30 kJ/mol (51%) too low on average. No molecule tested an oxidation, fluoride's attack on Si, or any bond of Si or Ge but Si–O, and nothing tested HfO₂, ZrO₂, a low-k film or any III–V compound but AlN. For metals, ωB97M-V's barriers are 15 kJ/mol (29%) too low on average for eight exchanges on dissolved Al and Ga. Against nine etch rates of metals' oxides they are 44 (54%) too low, and order only 8 of 14 clear pairs rightly. In our own tests, three new searches in place of the one, with an earlier and less thorough way of following them up, moved 102 barriers by 4 kJ/mol (6%) on average, 13 of them by over 10, and by at most 26. Converging and vibrating the structures again in a triple-zeta basis on every atom moved 21 smaller cases' barriers by 1.2 kJ/mol (1.4%) on average, and by at most 4. The forces leave out the grid's response. Adding it, on a finer grid, moved 34 structures' free energies by 0.3 kJ/mol on average (0.4% of a typical barrier), and by at most 3.", "separate_reactants": {"about": "The zero of every level is the cluster alone at 1 mol/L, and the etchant together with its waters at 1 mol/L, each in the continuum. The cluster's form has NH₂(Al)(Al) and OH(Al) in place of the named form's NH(Al)(Al) and OH₂(Al), since none was found that is clearly lower by ωB97M-V. Its metal has taken up no more water there, so the other levels include any that it then binds.", "cluster": {"centre": "Al6", "centre's_charge": 1.55, "centre's_neighbours": [{"atoms": "Al6–N5", "group": "NH₂(Al), which leaves", "length_ang": 1.929, "bond_order": 0.43, "charge": -1.07, "hydrogen_bonds_accepted": 0}, {"atoms": "Al6–O7", "group": "OH", "length_ang": 1.746, "bond_order": 0.65, "charge": -0.99, "hydrogen_bonds_accepted": 0, "angle_from_the_leaving_atom": 110}, {"atoms": "Al6–O8", "group": "OH", "length_ang": 1.745, "bond_order": 0.66, "charge": -0.99, "hydrogen_bonds_accepted": 0, "angle_from_the_leaving_atom": 112}, {"atoms": "Al6–O9", "group": "OH", "length_ang": 1.787, "bond_order": 0.53, "charge": -0.9, "hydrogen_bonds_accepted": 1, "angle_from_the_leaving_atom": 99}], "highest_filled_eV": -10.821, "lowest_empty_eV": 0.446}, "etchant_with_its_waters": {"molecules": "C₂H₂O₄ + 3 H₂O", "highest_filled_eV": -10.812, "imaginary_modes_counted_as_real_per_cm": ["71i"]}}, "mechanism": "binding first: the metal takes a new group, beside its waters or in place of one, and the bond breaks afterwards", "lowest_path_found": [{"point": "the reactants' complex", "molecules": "Al₂H₁₅NO₈²⁺ + C₂O₄²⁻ + H₂O", "free_energy_at_25_C_kJ_per_mol": {"ωB97M-V": -40.7, "PBE0-D3(BJ)": -41.7, "r²SCAN-D4": -50.6, "LC-ωPBE-D3(BJ)": -42.4, "ωB97M-V in C-PCM": -26.1}, "energy_without_thermal_terms_by_ωB97M-V_kJ_per_mol": -127.8, "centre": "Al6", "centre's_charge": 1.55, "centre's_neighbours": [{"atoms": "Al6–N5", "group": "NH₂(Al), which leaves", "length_ang": 1.91, "bond_order": 0.46, "charge": -1.04, "hydrogen_bonds_accepted": 0}, {"atoms": "Al6–O7", "group": "OH", "length_ang": 1.743, "bond_order": 0.67, "charge": -0.98, "hydrogen_bonds_accepted": 0, "angle_from_the_leaving_atom": 115}, {"atoms": "Al6–O8", "group": "OH", "length_ang": 1.771, "bond_order": 0.56, "charge": -0.94, "hydrogen_bonds_accepted": 1, "angle_from_the_leaving_atom": 105}, {"atoms": "Al6–O9", "group": "OH", "length_ang": 1.772, "bond_order": 0.56, "charge": -0.93, "hydrogen_bonds_accepted": 1, "angle_from_the_leaving_atom": 100}]}, {"point": "saddle 1", "what": "Between the two ends of its descents, Al6–O12 forms.", "unstable_mode_per_cm": "92i", "that_mode_mostly_changes": ["Al6–O12"], "free_energy_at_25_C_kJ_per_mol": {"ωB97M-V": -13.5, "PBE0-D3(BJ)": -2.6, "r²SCAN-D4": -17.3, "LC-ωPBE-D3(BJ)": -7.7, "ωB97M-V in C-PCM": -12.3}, "energy_without_thermal_terms_by_ωB97M-V_kJ_per_mol": -109.7, "centre": "Al6", "centre's_charge": 1.47, "centre's_neighbours": [{"atoms": "Al6–N5", "group": "NH₂(Al), which leaves", "length_ang": 1.91, "bond_order": 0.47, "charge": -1.04, "hydrogen_bonds_accepted": 0}, {"atoms": "Al6–O7", "group": "OH", "length_ang": 1.82, "bond_order": 0.51, "charge": -0.93, "hydrogen_bonds_accepted": 1, "angle_from_the_leaving_atom": 92}, {"atoms": "Al6–O8", "group": "OH", "length_ang": 1.756, "bond_order": 0.65, "charge": -0.98, "hydrogen_bonds_accepted": 0, "angle_from_the_leaving_atom": 119}, {"atoms": "Al6–O9", "group": "OH", "length_ang": 1.811, "bond_order": 0.48, "charge": -0.86, "hydrogen_bonds_accepted": 2, "angle_from_the_leaving_atom": 115}, {"atoms": "Al6–O12", "group": "O(C)", "length_ang": 2.363, "bond_order": 0.21, "charge": -0.61, "hydrogen_bonds_accepted": 0, "angle_from_the_leaving_atom": 80}]}, {"point": "intermediate 1", "what": "an intermediate with the bond whole, and a new group other than water on the metal", "molecules": "Al₂C₂H₁₃NO₁₁ + 2 H₂O", "free_energy_at_25_C_kJ_per_mol": {"ωB97M-V": -57.1, "PBE0-D3(BJ)": -54.6, "r²SCAN-D4": -63.9, "LC-ωPBE-D3(BJ)": -55.8, "ωB97M-V in C-PCM": -54.4}, "energy_without_thermal_terms_by_ωB97M-V_kJ_per_mol": -149.3, "centre": "Al6", "centre's_charge": 1.45, "centre's_neighbours": [{"atoms": "Al6–N5", "group": "NH₂(Al), which leaves", "length_ang": 1.981, "bond_order": 0.43, "charge": -1.04, "hydrogen_bonds_accepted": 0}, {"atoms": "Al6–O7", "group": "OH₂", "length_ang": 1.959, "bond_order": 0.35, "charge": -0.71, "hydrogen_bonds_accepted": 0, "angle_from_the_leaving_atom": 95}, {"atoms": "Al6–O8", "group": "OH₂", "length_ang": 1.942, "bond_order": 0.36, "charge": -0.72, "hydrogen_bonds_accepted": 0, "angle_from_the_leaving_atom": 87}, {"atoms": "Al6–O9", "group": "OH₂", "length_ang": 1.924, "bond_order": 0.37, "charge": -0.74, "hydrogen_bonds_accepted": 0, "angle_from_the_leaving_atom": 93}, {"atoms": "Al6–O15", "group": "O(C)", "length_ang": 1.882, "bond_order": 0.43, "charge": -0.64, "hydrogen_bonds_accepted": 0, "angle_from_the_leaving_atom": 93}, {"atoms": "Al6–O18", "group": "OH₂", "length_ang": 1.932, "bond_order": 0.38, "charge": -0.72, "hydrogen_bonds_accepted": 0, "angle_from_the_leaving_atom": 175}]}, {"point": "held point 1", "what": "No lower saddle was found for this part, in which Al6–O15 forms. In its place this is the structure relaxed with Al6–O15 held apart, from which DFT falls to the bonded side when it's let go.", "force_left_on_that_bond_eV_per_ang": 0.12, "free_energy_at_25_C_kJ_per_mol": {"ωB97M-V": -32.3, "PBE0-D3(BJ)": -27.2, "r²SCAN-D4": -36.0, "LC-ωPBE-D3(BJ)": -28.4, "ωB97M-V in C-PCM": -27.7}, "energy_without_thermal_terms_by_ωB97M-V_kJ_per_mol": -119.9, "centre": "Al6", "centre's_charge": 1.54, "centre's_neighbours": [{"atoms": "Al6–N5", "group": "NH₂(Al), which leaves", "length_ang": 1.891, "bond_order": 0.5, "charge": -1.03, "hydrogen_bonds_accepted": 0}, {"atoms": "Al6–O7", "group": "OH", "length_ang": 1.749, "bond_order": 0.62, "charge": -0.94, "hydrogen_bonds_accepted": 1, "angle_from_the_leaving_atom": 105}, {"atoms": "Al6–O8", "group": "OH", "length_ang": 1.766, "bond_order": 0.56, "charge": -0.92, "hydrogen_bonds_accepted": 1, "angle_from_the_leaving_atom": 109}, {"atoms": "Al6–O12", "group": "O(C)", "length_ang": 1.793, "bond_order": 0.51, "charge": -0.68, "hydrogen_bonds_accepted": 0, "angle_from_the_leaving_atom": 111}, {"atoms": "Al6–O15", "group": "O(C)", "length_ang": 3.466, "bond_order": 0, "charge": -0.68, "hydrogen_bonds_accepted": 1, "angle_from_the_leaving_atom": 76}]}, {"point": "intermediate 2", "what": "an intermediate with the bond whole, and a new group other than water on the metal", "molecules": "Al₂C₂H₁₁NO₁₀ + 3 H₂O", "free_energy_at_25_C_kJ_per_mol": {"ωB97M-V": -103.8, "PBE0-D3(BJ)": -97.6, "r²SCAN-D4": -104.1, "LC-ωPBE-D3(BJ)": -101.9, "ωB97M-V in C-PCM": -106.0}, "energy_without_thermal_terms_by_ωB97M-V_kJ_per_mol": -193.7, "centre": "Al6", "centre's_charge": 1.44, "centre's_neighbours": [{"atoms": "Al6–N5", "group": "NH₂(Al), which leaves", "length_ang": 1.973, "bond_order": 0.43, "charge": -1.05, "hydrogen_bonds_accepted": 0}, {"atoms": "Al6–O7", "group": "OH₂", "length_ang": 1.916, "bond_order": 0.37, "charge": -0.74, "hydrogen_bonds_accepted": 0, "angle_from_the_leaving_atom": 97}, {"atoms": "Al6–O8", "group": "OH₂", "length_ang": 1.943, "bond_order": 0.37, "charge": -0.73, "hydrogen_bonds_accepted": 0, "angle_from_the_leaving_atom": 87}, {"atoms": "Al6–O9", "group": "OH₂", "length_ang": 1.962, "bond_order": 0.35, "charge": -0.72, "hydrogen_bonds_accepted": 0, "angle_from_the_leaving_atom": 92}, {"atoms": "Al6–O12", "group": "O(C)", "length_ang": 1.909, "bond_order": 0.39, "charge": -0.66, "hydrogen_bonds_accepted": 0, "angle_from_the_leaving_atom": 93}, {"atoms": "Al6–O15", "group": "O(C)", "length_ang": 1.906, "bond_order": 0.4, "charge": -0.66, "hydrogen_bonds_accepted": 0, "angle_from_the_leaving_atom": 175}]}, {"point": "saddle 2", "what": "Between the two ends of its descents, Al6–N5 breaks.", "unstable_mode_per_cm": "53i", "that_mode_mostly_changes": ["N5–Al6"], "free_energy_at_25_C_kJ_per_mol": {"ωB97M-V": -31.5, "PBE0-D3(BJ)": -21.0, "r²SCAN-D4": -35.6, "LC-ωPBE-D3(BJ)": -25.0, "ωB97M-V in C-PCM": -35.7}, "energy_without_thermal_terms_by_ωB97M-V_kJ_per_mol": -107.4, "centre": "Al6", "centre's_charge": 1.51, "centre's_neighbours": [{"atoms": "Al6–N5", "group": "NH₂(Al), which leaves", "length_ang": 3.257, "bond_order": 0.07, "charge": -1.09, "hydrogen_bonds_accepted": 0}, {"atoms": "Al6–O7", "group": "OH", "length_ang": 1.781, "bond_order": 0.56, "charge": -0.92, "hydrogen_bonds_accepted": 1, "angle_from_the_leaving_atom": 74}, {"atoms": "Al6–O9", "group": "OH₂", "length_ang": 1.881, "bond_order": 0.4, "charge": -0.77, "hydrogen_bonds_accepted": 0, "angle_from_the_leaving_atom": 95}, {"atoms": "Al6–O12", "group": "O(C)", "length_ang": 1.866, "bond_order": 0.41, "charge": -0.66, "hydrogen_bonds_accepted": 0, "angle_from_the_leaving_atom": 70}, {"atoms": "Al6–O15", "group": "O(C)", "length_ang": 1.895, "bond_order": 0.41, "charge": -0.66, "hydrogen_bonds_accepted": 0, "angle_from_the_leaving_atom": 78}, {"atoms": "Al6–O18", "group": "OH₂", "length_ang": 1.859, "bond_order": 0.41, "charge": -0.72, "hydrogen_bonds_accepted": 0, "angle_from_the_leaving_atom": 171}]}, {"point": "the products' complex", "molecules": "AlC₂H₇O₈ + AlH₈NO₄ + H₂O", "free_energy_at_25_C_kJ_per_mol": {"ωB97M-V": -140.5, "PBE0-D3(BJ)": -129.1, "r²SCAN-D4": -146.6, "LC-ωPBE-D3(BJ)": -136.3, "ωB97M-V in C-PCM": -149.8}, "energy_without_thermal_terms_by_ωB97M-V_kJ_per_mol": -227.7, "centre": "Al6", "centre's_charge": 1.46, "centre's_neighbours": [{"atoms": "Al6–N5", "group": "NH₃(Al), which leaves", "length_ang": 5.782, "bond_order": 0, "charge": -0.8, "hydrogen_bonds_accepted": 0}, {"atoms": "Al6–O7", "group": "OH₂", "length_ang": 1.906, "bond_order": 0.39, "charge": -0.75, "hydrogen_bonds_accepted": 0}, {"atoms": "Al6–O9", "group": "OH₂", "length_ang": 1.931, "bond_order": 0.37, "charge": -0.73, "hydrogen_bonds_accepted": 0}, {"atoms": "Al6–O12", "group": "O(C)", "length_ang": 1.921, "bond_order": 0.38, "charge": -0.66, "hydrogen_bonds_accepted": 0}, {"atoms": "Al6–O15", "group": "O(C)", "length_ang": 1.921, "bond_order": 0.38, "charge": -0.65, "hydrogen_bonds_accepted": 1}, {"atoms": "Al6–O16", "group": "OH", "length_ang": 1.801, "bond_order": 0.51, "charge": -0.92, "hydrogen_bonds_accepted": 1}, {"atoms": "Al6–O17", "group": "OH₂", "length_ang": 2.02, "bond_order": 0.31, "charge": -0.69, "hydrogen_bonds_accepted": 0}], "imaginary_modes_counted_as_real_per_cm": ["47i"]}], "barrier": {"at_25_C_kJ_per_mol": {"ωB97M-V": 72.4, "PBE0-D3(BJ)": 76.6, "r²SCAN-D4": 68.5, "LC-ωPBE-D3(BJ)": 76.9, "ωB97M-V in C-PCM": 70.3}, "range_over_the_methods_kJ_per_mol": 8.4, "that_range_as_percent_of_ωB97M-V's_barrier": 12, "by_ωB97M-V_it_runs": "from intermediate 2 to saddle 2", "its_parts_by_ωB97M-V_kJ_per_mol": {"energy_in_a_vacuum": 87.5, "the_continuum": -1.2, "zero_point_energy": -12.6, "thermal_enthalpy": 0.5, "minus_T_times_entropy": -1.9}, "the_same_rise_by_the_structures'_B3LYP-D4_kJ_per_mol": 85.4}, "rates": [{"celsius": 25, "barrier_by_ωB97M-V_kJ_per_mol": 72.4, "log10_of_the_rate_per_second_with_1_mol_per_L_of_etchant": {"ωB97M-V": 0.1, "PBE0-D3(BJ)": -0.6, "r²SCAN-D4": 0.8, "LC-ωPBE-D3(BJ)": -0.7, "ωB97M-V in C-PCM": 0.5}}, {"celsius": 80, "barrier_by_ωB97M-V_kJ_per_mol": 72.2, "log10_of_the_rate_per_second_with_1_mol_per_L_of_etchant": {"ωB97M-V": 2.2, "PBE0-D3(BJ)": 1.6, "r²SCAN-D4": 2.8, "LC-ωPBE-D3(BJ)": 1.5, "ωB97M-V in C-PCM": 2.5}}], "net_reaction": {"about": "That bond's reaction with the neutral reagent, between separate molecules in the continuum with no explicit water, each at 1 mol/L but for water, which is pure. The form of [OH][Al]([OH])(<-[OH2])[NH][Al]([OH])([OH])<-[OH2] that is used has NH₂(Al)(Al) and OH(Al) in place of the named form's NH(Al)(Al) and OH₂(Al), since none was found that is clearly lower by ωB97M-V. The form of [NH2][Al]([OH])([OH])<-[OH2] that is used has NH₃(Al) and OH(Al) in place of the named form's NH₂(Al) and OH₂(Al), since none was found that is clearly lower by ωB97M-V. Against eight measured equilibria, ωB97M-V's net reactions are 28 kJ/mol (109%) too favourable for the four in which HF replaces a borate's OH, and 6 (47%) off on average for the rest.", "smiles": "O=C(O)C(=O)O + [OH][Al]([OH])(<-[OH2])[NH][Al]([OH])([OH])<-[OH2] >> O=C(O)C(=O)[O][Al]([OH])([OH])<-[OH2] + [NH2][Al]([OH])([OH])<-[OH2]", "free_energy_at_25_C_kJ_per_mol": {"ωB97M-V": -56.6, "PBE0-D3(BJ)": -53.0, "r²SCAN-D4": -55.8, "LC-ωPBE-D3(BJ)": -53.4, "CCSD(T)": -56.1, "ωB97M-V in C-PCM": -55.6}, "energy_without_thermal_terms_by_ωB97M-V_kJ_per_mol": -53.1}, "starts_in_the_search": 9223, "series": ["M(OH)₂(H₂O)–NHM(OH)₂(H₂O), in which what changes is the element M", "Al(OH)₂(H₂O)–NHAl(OH)₂(H₂O) with each etchant"], "structures_ang": {"the separate cluster": ["O 1.614 1.136 1.628", "Al 1.517 0.508 0.015", "O 2.827 0.975 -1.020", "O 1.413 -1.341 0.063", "N -0.236 0.937 -0.591", "Al -1.730 -0.054 0.120", "O -2.126 0.526 1.719", "O -3.175 0.139 -0.840", "O -1.031 -1.698 0.063", "H 2.448 1.080 2.113", "H 1.915 -1.864 -0.584", "H -0.255 0.839 -1.614", "H 0.401 -1.661 0.070", "H -0.409 1.936 -0.425", "H -1.412 0.585 2.367", "H -3.188 -0.247 -1.725", "H -1.440 -2.419 0.561", "H 2.867 0.623 -1.920"], "the reactants' complex": ["O 2.474 0.708 1.603", "Al 0.943 -0.115 0.646", "O -1.822 -1.040 3.181", "O 0.608 -1.073 2.288", "N 1.359 0.824 -1.037", "Al 1.283 -0.138 -2.685", "O 1.689 0.805 -4.093", "O -0.312 -0.907 -2.694", "O 2.505 -1.379 -2.355", "O -2.887 -0.346 0.822", "C -3.430 0.792 0.621", "O -4.338 1.292 1.309", "C -2.902 1.601 -0.585", "O -3.636 1.698 -1.588", "O -1.751 2.129 -0.458", "O -0.558 -1.015 -0.090", "O -0.100 1.360 1.275", "O 2.169 -1.523 0.171", "H 2.469 1.671 1.735", "H -2.350 -0.808 2.372", "H 1.201 -0.880 3.031", "H 1.990 -2.408 0.525", "H 0.721 1.623 -1.119", "H 1.042 1.440 -4.429", "H -0.589 -1.035 -1.097", "H 2.546 -2.175 -2.902", "H -0.835 1.699 0.619", "H -1.478 -0.736 0.228", "H 2.286 1.254 -0.953", "H -0.339 -1.101 2.660", "H -1.043 -0.453 -3.136", "H 3.375 0.464 1.330", "H -0.506 1.284 2.152", "H -2.163 -1.898 3.479", "H 2.378 -1.613 -0.828"], "saddle 1": ["O -2.645 -2.004 0.572", "Al 0.717 -0.127 1.598", "O -1.093 0.587 1.987", "O 0.660 -1.276 2.980", "N 0.910 1.333 0.272", "Al 1.181 0.936 -1.576", "O 2.892 0.388 -1.283", "O 1.256 2.249 -2.740", "O 0.462 -0.633 -2.124", "O -2.677 0.699 -0.157", "C -2.112 0.764 -1.278", "O -1.122 1.464 -1.589", "C -2.713 -0.118 -2.403", "O -1.856 -0.820 -3.102", "O -3.915 -0.135 -2.624", "O -0.039 -1.420 0.365", "O 1.486 1.147 2.959", "O 2.525 -0.645 1.043", "H -2.932 -1.085 0.385", "H -1.707 0.718 1.207", "H 0.423 -2.182 2.748", "H 2.759 -1.580 1.138", "H 0.129 1.985 0.361", "H 3.339 -0.112 -1.979", "H 2.151 2.494 -3.010", "H -0.882 -0.733 -2.745", "H 1.212 2.079 2.970", "H 1.093 -1.265 -2.499", "H 1.734 1.873 0.558", "H 0.091 -1.252 -0.610", "H -0.995 -1.679 0.491", "H -2.950 -2.189 1.474", "H 1.405 0.827 3.873", "H -1.583 0.055 2.635", "H 2.794 -0.341 0.102"], "intermediate 1": ["O -2.532 2.067 -0.792", "Al -1.243 2.709 0.258", "O -0.891 4.405 0.096", "O -1.551 2.304 1.957", "N 0.132 1.478 -0.190", "Al -0.151 -0.445 0.188", "O -2.099 -0.366 -0.009", "O -0.295 0.049 2.061", "O -0.134 -0.928 -1.674", "O 3.871 -2.424 1.130", "C 3.951 -1.543 0.229", "O 4.987 -0.987 -0.192", "C 2.611 -1.131 -0.426", "O 2.492 -1.181 -1.663", "O 1.689 -0.782 0.394", "O 1.536 -3.623 1.688", "O -1.597 0.799 -3.059", "O -0.458 -2.275 0.727", "H -2.468 0.516 -0.332", "H -0.791 4.780 -0.789", "H -1.441 2.977 2.642", "H -0.660 -0.608 2.675", "H 0.985 1.743 0.312", "H -2.614 -0.618 0.774", "H -0.804 0.921 2.197", "H 0.813 -0.998 -1.971", "H -0.632 -0.305 -2.285", "H 0.327 -2.824 1.072", "H 2.403 -3.176 1.467", "H -1.087 1.410 -3.611", "H 0.380 1.578 -1.179", "H -3.405 2.482 -0.810", "H -1.968 1.353 -2.328", "H 1.608 -4.519 1.326", "H -0.964 -2.837 0.119"], "held point 1": ["O 1.781 -1.837 -1.227", "Al 0.954 -0.240 -1.153", "O -0.159 -0.634 -2.731", "O 0.354 1.597 -1.382", "N -0.543 -0.760 0.062", "Al -1.979 0.335 0.621", "O -3.412 -0.423 -0.034", "O -1.752 1.969 -0.009", "O 2.041 0.420 0.316", "O -1.624 0.865 4.554", "C -1.234 0.650 3.411", "O -2.042 0.446 2.410", "C 0.278 0.590 3.099", "O 0.894 -0.403 3.555", "O 0.748 1.526 2.399", "O -2.776 -0.381 -2.683", "O 3.009 -1.312 2.096", "O 2.393 0.371 -2.426", "H -1.163 -0.525 -2.701", "H -3.109 -0.452 -1.749", "H -0.478 1.866 -0.849", "H -1.673 2.694 0.626", "H -0.082 -1.143 0.894", "H -4.271 -0.007 0.122", "H 1.020 2.286 -1.234", "H 2.517 -0.280 0.845", "H 1.587 0.960 1.018", "H 0.005 -1.530 -3.066", "H -3.189 -1.114 -3.164", "H 3.858 -1.053 2.486", "H -0.963 -1.586 -0.377", "H 1.601 -2.446 -0.501", "H 2.318 -0.977 2.725", "H 2.136 0.882 -3.211", "H 2.955 -0.355 -2.743"], "intermediate 2": ["O -1.834 1.358 -1.812", "Al -0.350 0.726 -2.563", "O -0.340 -1.044 -2.562", "O 0.015 1.328 -4.158", "N 0.892 1.156 -1.188", "Al 0.634 0.339 0.590", "O -1.272 0.176 0.483", "O 0.908 -1.381 -0.271", "O 0.281 2.088 1.407", "O 3.978 -0.065 2.616", "C 2.841 -0.036 2.154", "O 2.482 0.505 1.042", "C 1.638 -0.687 2.910", "O 1.793 -1.263 3.984", "O 0.528 -0.538 2.279", "O -2.254 -2.237 0.911", "O -1.411 3.438 -0.084", "O 0.190 -3.537 1.209", "H -1.698 0.580 -0.322", "H -0.094 -1.520 -3.366", "H -0.043 2.280 -4.317", "H 0.460 -1.443 -1.168", "H 0.951 2.174 -1.084", "H -1.661 -0.741 0.611", "H 0.682 -2.196 0.244", "H -0.380 2.665 0.904", "H 1.062 2.638 1.577", "H -1.454 -2.799 1.026", "H -2.708 -2.599 0.134", "H -1.655 2.753 -0.759", "H 1.829 0.880 -1.501", "H -2.682 1.287 -2.273", "H -2.240 3.672 0.359", "H 0.341 -4.437 0.881", "H 0.568 -3.519 2.104"], "saddle 2": ["O -2.469 1.046 -0.646", "Al -1.011 2.155 0.157", "O 0.026 1.751 -1.294", "O -1.939 3.661 -0.014", "N -0.975 1.023 1.590", "Al -0.108 -1.607 -0.125", "O -1.871 -1.448 -0.322", "O 0.280 -3.684 -3.382", "O 0.215 -0.663 -1.719", "O 2.421 -0.191 2.452", "C 1.583 -0.816 1.805", "O 1.408 -0.740 0.532", "C 0.600 -1.815 2.482", "O 0.652 -2.059 3.681", "O -0.226 -2.316 1.628", "O 2.881 2.211 1.163", "O 0.459 3.262 0.950", "O 0.487 -3.211 -0.853", "H -2.686 1.221 -1.574", "H 0.155 0.416 -1.581", "H -2.827 3.574 -0.383", "H 0.891 -3.127 -3.891", "H -1.744 0.404 1.834", "H -2.408 -1.808 0.397", "H -0.603 -3.452 -3.715", "H 2.818 1.345 1.632", "H -0.367 -0.885 -2.462", "H 0.905 2.154 -1.304", "H 3.472 2.754 1.707", "H 0.575 4.140 0.555", "H -0.450 1.235 2.435", "H -2.297 0.045 -0.567", "H 1.379 2.868 1.041", "H 0.404 -3.403 -1.849", "H 0.368 -4.039 -0.362"], "the products' complex": ["O -0.480 -0.119 2.763", "Al 0.085 -1.920 2.180", "O -1.181 -1.859 0.901", "O 1.656 -1.155 1.734", "N 0.725 -3.786 1.585", "Al 0.075 1.537 -0.577", "O -1.335 0.256 -0.526", "O -0.253 -2.610 3.780", "O 1.447 0.187 -0.424", "O 2.613 3.878 -2.490", "C 1.770 3.076 -2.092", "O 1.401 2.894 -0.875", "C 1.014 2.143 -3.090", "O 1.228 2.178 -4.296", "O 0.173 1.370 -2.488", "O -0.029 1.823 1.199", "O -1.335 2.944 -0.916", "O -1.963 -0.233 -3.132", "H 1.519 -4.112 2.144", "H -1.287 -2.627 0.325", "H 2.413 -1.741 1.604", "H -0.565 -1.994 4.455", "H 1.024 -3.828 0.607", "H -1.257 -0.595 0.047", "H -1.714 -0.007 -1.401", "H -1.791 2.916 -1.773", "H 1.537 -0.352 0.451", "H 0.640 2.410 1.573", "H 1.531 -0.439 -1.159", "H -2.032 3.000 -0.241", "H -0.006 -4.495 1.696", "H -0.294 0.678 2.129", "H -1.409 -0.043 3.031", "H -2.724 0.251 -3.489", "H -1.198 0.374 -3.237"]}, "run_times": ["search by a learned potential (OrbMol-v2) plus a model of solvation (35 atoms): 999 s on 32 vCPUs (AMD EPYC).", "convergence of saddles, with the descents to their ends, by B3LYP-D4 in C-PCM water, in PySCF, 9 runs (35 atoms): 783 to 1,910 s each on 16 vCPUs (AMD EPYC, Intel Xeon).", "relaxation of the lowest candidates by B3LYP-D4 in C-PCM water, in PySCF, 8 runs (35 atoms): 533 to 2,917 s each on 16 vCPUs (AMD EPYC, Intel Xeon).", "search by a learned potential (OrbMol-v2) plus a model of solvation, 11 runs (11 to 35 atoms): 48 to 2,791 s each on 16 vCPUs (AMD EPYC, Intel Xeon).", "vibrations by B3LYP-D4 in C-PCM water, in PySCF, 8 runs (35 atoms): 1,198 to 2,703 s each on 32 vCPUs (AMD EPYC, Intel Xeon).", "def2-TZVPD single points in PySCF, in four functionals in SMD water, and in ωB97M-V also in C-PCM and a vacuum, 15 runs (35 atoms): 1,191 to 2,218 s each on 8 vCPUs (AMD EPYC, Intel Xeon).", "relaxation of the lowest candidates by B3LYP-D4 in C-PCM water, in PySCF (18 atoms): 235 s on 8 vCPUs (Intel Xeon).", "vibrations by B3LYP-D4 in C-PCM water, in PySCF, 4 runs (15 to 18 atoms): 163 to 231 s each on 16 vCPUs (AMD EPYC, Intel Xeon).", "relaxation of the lowest candidates by B3LYP-D4 in C-PCM water, in PySCF, 6 runs (8 to 17 atoms): 121 to 302 s each on 4 vCPUs (AMD EPYC).", "def2-TZVPD single points in PySCF, in four functionals in SMD water, and in ωB97M-V also in C-PCM and a vacuum, 6 runs (8 to 18 atoms): 79 to 547 s each on 4 vCPUs (AMD EPYC, Intel Xeon).", "search by a learned potential (OrbMol-v2) plus a model of solvation (8 atoms): 61 s on 4 vCPUs (AMD EPYC).", "vibrations by B3LYP-D4 in C-PCM water, in PySCF, 2 runs (8 to 11 atoms): 72 to 144 s each on 4 vCPUs (AMD EPYC, Intel Xeon)."]}